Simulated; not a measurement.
{"title": "Ga dissolved in TiN", "series": ["Ga in conducting nitrides, between the sites", "Ga in conducting nitrides, on a metal's site", "Ga in conducting nitrides, on a non-metal's site", "Guests in TiN, between the sites", "Guests in TiN, on the N site", "Guests in TiN, on the Ti site"], "method": "Plane-wave PAW DFT in our DFT code, in a neutral periodic cell of the ideal crystal, of fixed size, at 0 K, with no zero-point energy or spin–orbit coupling. The learned potential PET-OMat-S 1.0 proposed starting structures, and gives none of the values. r²SCAN relaxed them with quicker settings: a 2×2×2 k-mesh, a smearing of 0.2 eV, coarser grids, larger cores for a host's late metals, and plane waves that fade out around 390 eV. r²SCAN's energies are single points at those structures, on a 6×6×6 mesh (interpolated from a coarser one) with that cutoff at 510 eV and a search for lower electronic and magnetic states, and are extrapolated from a smearing of 0.1 eV to none. PBEsol, RPBE and optB86b-vdW gave single points on the coarse mesh, with spin only where r²SCAN has moments and with those structures stretched to each one's own lattice, and take r²SCAN's correction for the mesh.", "definitions": "A solution energy is that of putting one guest atom in the crystal, and is positive where that costs energy. The guest comes from orthorhombic (α) Ga. A removed host atom goes to a reservoir at either of two limits. Each is where the host meets that pure element (hexagonal close-packed Ti; N₂ gas) or, if that comes first, where the other element's vacancies cost nothing. Each method has its own limits, which are named as in r²SCAN. These are outer bounds, which ignore antisites, the host's other compounds and any that the guest would form. A relaxation volume is by how much the defect would swell a free crystal, from the cell's pressure. The strain energy is roughly what that swelling would take off the solution energy, and hasn't been taken off. A route's highest saddle includes the making of any vacancy, and so is its activation energy in equilibrium, along its easiest direction. Routes and sites that aren't listed aren't compared, and may be lower.", "known_errors": "These solution energies haven't been checked against measurements. Interstitials' barriers in compounds haven't been checked against measurements. In compounds, activation energies were on average 51% off the measured ones, and 9 of 10 were too high. That misses our mark for the values. In tests, a final mesh 1.6 times as dense moved 9 solution energies by 0.03 eV on average (0.9% of their size, and 0.06 eV at most). Cells of twice the size moved 15 solution energies by 0.05 eV on average (1.4% of their size, and 0.19 eV at most). VASP in our DFT code's place moved 9 solution energies by 0.01 eV on average (0.3% of their size, and 0.03 eV at most).", "host": {"name": "TiN", "structure": "rock salt", "space_group": "Fm-3m (225)", "r²SCAN lattice constants, Å": [4.232, 4.232, 4.232], "r²SCAN bulk modulus, GPa": 296, "supercell": "128 sites, at least 11.97 Å from their images", "formation energy, eV per atom": {"r²SCAN": -1.95, "PBEsol": -1.93, "RPBE": -1.52, "optB86b-vdW": -1.94}, "r²SCAN mean Bader charges, e": {"Ti": 1.83, "N": -1.83}, "r²SCAN chemical potentials, in eV from the pure elements'": {"Ti-rich (where N vacancies cost nothing)": {"Ti": -0.89, "N": -3.01}, "N-rich (where Ti vacancies cost nothing)": {"Ti": -3.11, "N": -0.8}}}, "sites": {"on the Ti site": {"solution energy, eV": {"against pure Ti": {"r²SCAN": 4.36, "PBEsol": 4.41, "RPBE": 4.22, "optB86b-vdW": 4.44}, "Ti-rich (where N vacancies cost nothing)": {"r²SCAN": 3.47, "PBEsol": 3.32, "RPBE": 3.23, "optB86b-vdW": 3.5}, "N-rich (where Ti vacancies cost nothing)": {"r²SCAN": 1.26, "PBEsol": 0.78, "RPBE": 1.47, "optB86b-vdW": 0.98}}, "agreement": "r²SCAN, PBEsol, RPBE and optB86b-vdW put its value against pure Ti from 4.22 to 4.44 eV, a spread of 5% of r²SCAN's value.", "in r²SCAN": {"guest's nearest atoms' distances, Å": {"N": [2.09, 2.09, 2.09, 2.09, 2.09, 2.09]}, "guest's Bader charge, e": 1.76, "guest's Bader volume, Å³": 7.3, "guest's moment, μB": 0.0, "relaxation volume, Å³": 0.5, "those distances in the perfect crystal, Å": {"N": [2.12, 2.12, 2.12, 2.12, 2.12, 2.12]}, "guest's distance from the site, Å": 0.0, "largest move of a host atom, Å": 0.03, "strain energy of the fixed cell, eV": 0.0, "atoms around the guest (x y z from it, Å)": "N 0.00 2.09 0.00; N 2.09 0.00 0.00; N 0.00 -2.09 0.00; N 0.00 0.00 2.09; N 0.00 0.00 -2.09; N -2.09 0.00 0.00; Ti 0.00 2.13 -2.13; Ti 2.13 0.00 -2.13; Ti -2.13 2.13 0.00; Ti 2.13 -2.13 0.00; Ti 0.00 -2.13 2.13; Ti -2.13 0.00 2.13; Ti 2.13 2.13 0.00; Ti 2.13 0.00 2.13; Ti 0.00 2.13 2.13; Ti 0.00 -2.13 -2.13; Ti -2.13 -2.13 0.00; Ti -2.13 0.00 -2.13"}}, "on the N site": {"solution energy, eV": {"against pure N": {"r²SCAN": 7.65, "PBEsol": 7.33, "RPBE": 6.66, "optB86b-vdW": 7.34}, "Ti-rich (where N vacancies cost nothing)": {"r²SCAN": 4.64, "PBEsol": 4.56, "RPBE": 4.61, "optB86b-vdW": 4.41}, "N-rich (where Ti vacancies cost nothing)": {"r²SCAN": 6.85, "PBEsol": 7.1, "RPBE": 6.37, "optB86b-vdW": 6.93}}, "agreement": "r²SCAN, PBEsol, RPBE and optB86b-vdW put its value against pure N from 6.66 to 7.65 eV, a spread of 13% of r²SCAN's value.", "in r²SCAN": {"guest's nearest atoms' distances, Å": {"Ti": [2.3, 2.3, 2.3, 2.3, 2.3, 2.3]}, "guest's Bader charge, e": -1.08, "guest's Bader volume, Å³": 15.6, "guest's moment, μB": 0.0, "relaxation volume, Å³": 12.8, "those distances in the perfect crystal, Å": {"Ti": [2.12, 2.12, 2.12, 2.12, 2.12, 2.12]}, "guest's distance from the site, Å": 0.0, "largest move of a host atom, Å": 0.18, "strain energy of the fixed cell, eV": 0.12, "atoms around the guest (x y z from it, Å)": "Ti -2.30 0.00 0.00; Ti 0.00 2.30 0.00; Ti 0.00 -2.30 0.00; Ti 2.30 0.00 0.00; Ti 0.00 0.00 -2.30; Ti 0.00 0.00 2.30; N -2.14 0.00 -2.14; N 2.14 2.14 0.00; N 0.00 2.14 2.14; N 0.00 -2.14 -2.14; N 2.14 0.00 2.14; N -2.14 -2.14 0.00; N -2.14 2.14 0.00; N 0.00 2.14 -2.14; N 2.14 0.00 -2.14; N -2.14 0.00 2.14; N 2.14 -2.14 0.00; N 0.00 -2.14 2.14"}}, "added, as an interstitial": {"solution energy, eV": {"r²SCAN": 10.55, "PBEsol": 10.36, "RPBE": 10.04, "optB86b-vdW": 10.32}, "agreement": "r²SCAN, PBEsol, RPBE and optB86b-vdW put it from 10.04 to 10.55 eV, a spread of 5% of r²SCAN's value.", "in r²SCAN": {"form": "The guest lies off the sites, 1.83 Å from the nearest.", "guest's nearest atoms' distances, Å": {"N": [1.87, 1.87, 1.87, 1.87], "Ti": [2.28, 2.28, 2.28, 2.28]}, "guest's Bader charge, e": 1.32, "guest's Bader volume, Å³": 7.0, "guest's moment, μB": 0.0, "relaxation volume, Å³": 20.9, "atoms around the guest (x y z from it, Å)": "N -1.08 1.08 1.08; N 1.08 1.08 -1.08; N 1.08 -1.08 1.07; N -1.08 -1.08 -1.08; Ti -1.32 1.31 -1.32; Ti 1.32 1.32 1.32; Ti -1.32 -1.32 1.31; Ti 1.31 -1.32 -1.32", "strain energy of the fixed cell, eV": 0.33}}}, "compared": {"Ti-rich (where N vacancies cost nothing)": {"lowest of these sites": {"r²SCAN": "Ti site", "PBEsol": "Ti site", "RPBE": "Ti site", "optB86b-vdW": "Ti site"}, "each route's highest saddle over the guest on its lowest site, eV": {"as an interstitial": {"r²SCAN": 8.48, "PBEsol": 8.47, "RPBE": 8.07, "optB86b-vdW": 8.16}, "by N vacancies": {"r²SCAN": 4.1, "PBEsol": 4.0, "RPBE": 3.9, "optB86b-vdW": 3.74}}, "lowest of these routes": {"r²SCAN": "by N vacancies", "PBEsol": "by N vacancies", "RPBE": "by N vacancies", "optB86b-vdW": "by N vacancies"}}, "N-rich (where Ti vacancies cost nothing)": {"lowest of these sites": {"r²SCAN": "Ti site", "PBEsol": "Ti site", "RPBE": "Ti site", "optB86b-vdW": "Ti site"}, "each route's highest saddle over the guest on its lowest site, eV": {"as an interstitial": {"r²SCAN": 10.69, "PBEsol": 11.0, "RPBE": 9.83, "optB86b-vdW": 10.67}, "by N vacancies": {"r²SCAN": 10.75, "PBEsol": 11.62, "RPBE": 9.19, "optB86b-vdW": 11.28}}, "lowest of these routes": {"r²SCAN": "as an interstitial", "PBEsol": "as an interstitial", "RPBE": "by N vacancies", "optB86b-vdW": "as an interstitial"}}}, "run_times": ["r²SCAN relaxation of the perfect supercell, in our DFT code (128 atoms): 56 s on 16 vCPUs (AMD EPYC).", "r²SCAN single points at the full cutoff, on the fine mesh with a search for lower electronic states, and on the coarse mesh, in our DFT code (128 atoms): 344 s on 32 vCPUs (AMD EPYC).", "single points in PBEsol, RPBE, optB86b-vdW, in our DFT code (128 atoms): 128 s on 8 vCPUs (AMD EPYC).", "relaxations of a reference crystal or molecule in each functional, in our DFT code, 8 runs (2 to 8 atoms): 6 to 79 s each on 8 vCPUs (AMD EPYC).", "a search for single sites' forms with the learned potential PET-OMat-S 1.0, which only proposes structures, 2 runs (128 atoms): 68 to 91 s each on 4 vCPUs (AMD EPYC).", "r²SCAN relaxations of one site, in our DFT code, 2 runs (128 atoms): 77 to 78 s each on 8 vCPUs (AMD EPYC).", "r²SCAN single points at the full cutoff, on the fine mesh with a search for lower electronic states, and on the coarse mesh, in our DFT code, 4 runs (128 to 129 atoms): 39 to 51 s each on one H100.", "single points in PBEsol, RPBE, optB86b-vdW, in our DFT code, 3 runs (128 to 129 atoms): 12 to 23 s each on one H100.", "a search for forms and paths with the learned potential PET-OMat-S 1.0, which only proposes structures (129 atoms): 519 s on 8 vCPUs (Intel Xeon).", "a stretch of the search for the lowest path, which is many r²SCAN relaxations and elastic bands, in our DFT code (129 atoms): 74 s on one H100."]}